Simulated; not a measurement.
{"formula": "Fe2Pd6Pt", "space_group": "P2_1/c", "property": "orbital make-up of the electronic states", "method": {"name": "r²SCAN, with Löwdin's projections of the states", "program": "our DFT code", "known_error": "In our tests on 61 crystals, our DFT code and VASP agreed within 0.05 eV on a centre and 1 point on a share nine times in ten, but another choice of orbitals often changes a share by 10 to 60% of itself, and typically moves a centre by 0.1 eV, or by 0.3 for an early metal's d and 0.7 for a metal's p."}, "notes": ["Our DFT code projects the states on free atoms' orbitals, made orthogonal by Löwdin's method, and our own script averages over energy, so counts and shares are approximate.", "A shell's centre is the mean energy of the middle 80% of its filled states, over all its element's atoms, and its marks are the means around their 10% and 90% points. Its count includes its share of the bonds, so a formally empty shell has one too.", "Energies are from the Fermi level, and states are counted down to −12 eV. A shell may have gaps between its marks, so its centre is a mean and needn't be a level. Weight in a distant band can pull a mark far out, and the centre too.", "Densities of states are of both spins, and are converged to about 5%, except beside narrow peaks and in dips. Those at the Fermi level are averaged over about 0.1 eV, so beside a steep edge they take in its tail.", "The rest of the states lies in shells that aren't named, such as most elements' outer s, or in no orbital, as between the atoms. Most metals' empty p shells aren't projected on, so their neighbours' counts and shares take in part of that weight.", "These states are calculated without spin–orbit coupling, which would split Pt 5d.", "The remaining notes are on the crystal's structure and ground state.", "r²SCAN puts the magnetic metals Cr, Fe and Co too low in energy beside many of their compounds, so one that has been made can seem unstable, most of all where that element is among its competing phases.", "r²SCAN can give a metal moments that are too large, or that the real one lacks, and can choose the wrong order."], "values": {"filled_shells": {"Fe 3d": {"electrons_per_atom": 6.3, "centre_eV": -3.91, "lower_mark_eV": -5.5, "upper_mark_eV": -1.2}, "Pd 4d": {"electrons_per_atom": 9.3, "centre_eV": -2.81, "lower_mark_eV": -5.0, "upper_mark_eV": -0.8}, "Pt 5d": {"electrons_per_atom": 9.1, "centre_eV": -2.96, "lower_mark_eV": -5.2, "upper_mark_eV": -0.7}}, "states_at_the_fermi_level_per_eV_per_atom": 0.56, "mean_states_per_eV_per_atom_in_ranges_from_the_fermi_level": {"−1.5 to 0 eV": 1.3, "−0.3 to 0 eV": 0.72, "0 to 0.3 eV": 0.49, "0 to 1.5 eV": 0.78}, "shares_at_the_fermi_level_percent": {"Pd 4d": 48, "Fe 3d": 20, "Pt 5d": 11, "the rest": 20}, "states_at_the_fermi_level_per_eV_per_atom_of_its_element": {"Fe 3d": 0.51, "Pd 4d": 0.41, "Pt 5d": 0.55}}, "structure": {"cell": {"a": 5.22, "b": 7.57, "c": 6.753, "beta": 97.47}, "sites": [["Fe", "4e", 0.1582, 0.1658, 0.6639], ["Pd", "4e", 0.1601, 0.6647, 0.1685], ["Pd", "4e", 0.3277, 0.5011, 0.8365], ["Pd", "4e", 0.4698, 0.1712, 0.9901], ["Pt", "2a", 0, 0, 0]], "relaxed_in": "r²SCAN", "starting_structure": "a calculated one from the Alexandria database"}, "ground_state": {"method": "r²SCAN", "program": "our DFT code", "energy_above_hull_meV_per_atom": 67, "magnetic_order": "ferromagnetic"}, "notes_on_the_results": {"notes": ["Within 1.5 eV of the Fermi level the density of states, per eV and atom and averaged over about 0.1 eV, is highest (1.77) at −0.85 eV. Within 1.5 eV of the Fermi level it is lowest (0.48) at +0.35 eV."]}, "run_times": {"this_property": ["Our DFT code, r²SCAN single point with density of states (18 atoms, 210 k-points, 1,170-point k-mesh for the density of states, spin-polarised): 8.9 min on 16 vCPUs (Intel Xeon)."]}}